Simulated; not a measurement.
{"formula": "C21H14F2OS", "space_group": "P2_1", "property": "spin–orbit splittings at the band edges", "method": {"name": "r²SCAN with spin–orbit coupling", "program": "dft", "known_error": "In our tests on 11 semiconductors with no atom heavier than tellurium, r²SCAN's split-off energies were typically 5% under the measured ones (in Carrier and Wei, arXiv:cond-mat/0403409), while its gaps are usually too narrow, and its spin splittings have had only one test against measurement (Sakano et al., arXiv:1205.3005)."}, "notes": ["The bands, and so the gap, were made self-consistent with spin–orbit coupling, with no atom moved.", "Coordinates of k are in the reciprocal axes of the conventional cell.", "The remaining notes are on the crystal's structure and ground state.", "In a crystal of molecules, the gap in r²SCAN+rVV10 was typically 35 to 45% narrower than by G₀W₀ in our tests."], "structure": {"cell": {"a": 10.772, "b": 7.043, "c": 11.402, "beta": 117.02}, "sites": [["C", "2a", 0.0032, 0, 0.0416], ["C", "2a", 0.0314, 0.1801, 0.2308], ["C", "2a", 0.0332, 0.4904, 0.4841], ["C", "2a", 0.059, 0.6635, 0.3123], ["C", "2a", 0.0572, 0.5869, 0.8861], ["C", "2a", 0.0844, 0.1581, 0.7645], ["C", "2a", 0.1147, 0.5791, 0.4353], ["C", "2a", 0.1101, 0.9892, 0.5926], ["C", "2a", 0.146, 0.0076, 0.083], ["C", "2a", 0.1743, 0.1892, 0.274], ["C", "2a", 0.1712, 0.0734, 0.7177], ["C", "2a", 0.2095, 0.5835, 0.9316], ["C", "2a", 0.2287, 0.1032, 0.1984], ["C", "2a", 0.2632, 0.6025, 0.84], ["C", "2a", 0.302, 0.5644, 0.0652], ["C", "2a", 0.3206, 0.0737, 0.7983], ["C", "2a", 0.4049, 0.6054, 0.8768], ["C", "2a", 0.4322, 0.0597, 0.7709], ["C", "2a", 0.4448, 0.57, 0.1045], ["C", "2a", 0.4821, 0.7333, 0.3969], ["C", "2a", 0.4928, 0.5912, 0.01], ["H", "2a", 0.0116, 0.7509, 0.7117], ["H", "2a", 0.0611, 0.4229, 0.048], ["H", "2a", 0.081, 0.4202, 0.5789], ["H", "2a", 0.1261, 0.7322, 0.2774], ["H", "2a", 0.1301, 0.2222, 0.8612], ["H", "2a", 0.175, 0.9204, 0.5557], ["H", "2a", 0.1931, 0.9411, 0.0273], ["H", "2a", 0.1916, 0.6149, 0.7365], ["H", "2a", 0.2426, 0.2623, 0.3641], ["H", "2a", 0.264, 0.5488, 0.1379], ["H", "2a", 0.3772, 0.7439, 0.3161], ["H", "2a", 0.4442, 0.6193, 0.8052], ["H", "2a", 0.459, 0.3609, 0.599], ["H", "2a", 0.476, 0.7166, 0.4891], ["O", "2a", 0.3653, 0.0924, 0.9317], ["S", "2a", 0.4285, 0.0244, 0.6182], ["F", "2a", 0.2545, 0.5821, 0.511], ["F", "2a", 0.3673, 0.1128, 0.2389]], "relaxed_in": "r²SCAN+rVV10", "starting_structure": "a measured one from the Crystallography Open Database"}, "values": {"r²SCAN_gap_without_the_coupling_eV": 2.71, "r²SCAN_gap_with_the_coupling_eV": 2.71, "valence_top_at": "near k = (0.17, 0, −0.5)", "conduction_bottom_at": "Γ", "valence_spin_splitting_meV": 1, "valence_spin_splitting_coefficient_α_eV_Å": "under 0.05", "conduction_spin_splitting_meV": 0, "conduction_spin_splitting_coefficient_α_eV_Å": "under 0.05"}, "ground_state": {"method": "r²SCAN+rVV10", "program": "dft", "energy_above_hull_meV_per_atom": 215, "magnetic_order": "none"}, "notes_on_the_results": {"notes": ["Without the coupling, neither edge is a threefold level that lies clear of the other bands, so no split-off energy is given.", "Spins at the valence edge: the band's two branches lie within 1 meV of each other. Near the zone-boundary point k = (0, 0, 0.5) they have no splitting that is linear in k, or one with a coefficient under 0.05 eV Å.", "Spins at the conduction edge: the band's two branches lie within 1 meV of each other. Near Γ they have no splitting that is linear in k, or one with a coefficient under 0.05 eV Å.", "The remaining notes are on the crystal's structure and ground state.", "Its volume ends 5% smaller than in the measured structure from which it began. The calculation leaves out thermal and zero-point expansion."]}, "run_times": {"this_property": ["r²SCAN single point, 2 runs (78 atoms): 11 s (18 k-points) and 57 s (60 k-points) on 16 vCPUs.", "r²SCAN single point with band energies, 2 runs (78 atoms, 18 k-points): 51 s (bands at 38 k-points) and 76 s (bands at 59 k-points) on 16 vCPUs (Intel Xeon).", "r²SCAN+SOC single point with band energies (78 atoms, 18 k-points, with a search for the band edges over many further k-points): 10 min on 16 vCPUs (Intel Xeon).", "Together these used 3.5 vCPU-hours."]}}